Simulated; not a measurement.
{"formula": "Pd12Cu3Au", "space_group": "P4/mmm", "property": "optical response and colour of a metal", "method": {"name": "r²SCAN", "program": "dft", "known_error": "In our tests on 21 metals, its reflectance near 633 nm missed the measured one by 4 percentage points in the median, but by 19 to 28 in copper, TiN and AuAl₂, and in an earlier test by 38 in VN."}, "notes": ["The spectrum is that of independent particles, without local fields or spin–orbit coupling. The free electrons' damping isn't calculated, but taken as 0.1 eV. The transitions between bands are smeared by 0.1 eV, and their lifetimes, which would smooth peaks and dips, are left out.", "A reflectance is a flat surface's at normal incidence, and the colour is that of its mirror reflection in daylight. They and ε are means over polarisations. The film is free-standing and has that mean ε, and the sunlight is AM1.5G. The sphere is far smaller than the wavelength, and a value for a range is a mean over photon energy.", "The lowest plasmon is taken as the first energy at which ε₁ rises through zero with an ε₂ under 2, or under 5 if that zero is sharp."], "structure": {"cell": {"a": 3.873, "c": 15.454}, "sites": [["Pd", "1a", 0, 0, 0], ["Pd", "1b", 0, 0, 0.5], ["Pd", "2g", 0, 0, 0.2445], ["Pd", "4i", 0, 0.5, 0.1224], ["Pd", "4i", 0, 0.5, 0.367], ["Cu", "1c", 0.5, 0.5, 0], ["Cu", "2h", 0.5, 0.5, 0.245], ["Au", "1d", 0.5, 0.5, 0.5]], "relaxed_in": "r²SCAN", "starting_structure": "a calculated one from the Alexandria database"}, "values": {"unscreened_plasma_energy_of_free_electrons_eV": 5.9, "least_unscreened_plasma_energy_over_polarisations_eV": 5.68, "polarisation_of_plasmon_and_onset": "none, as they are those of the mean ε", "lowest_plasmon_eV": null, "interband_onset_eV": null, "reflectance_percent": {"450 nm": 64, "550 nm": 67, "633 nm": 69, "650 nm": 69}, "permittivity_at_633_nm": {"ε1": -13, "ε2": 18}, "interband_ε2": {"0.5 eV": 66, "0.75 eV": 43, "1 eV": 34, "1.25 eV": 28, "1.5 eV": 25, "2 eV": 18, "3 eV": 9.3, "5 eV": 5.3}, "plasmonic_quality_−ε1/ε2_at_633_nm": 0.71, "colour_CIELAB": {"L*": 85, "a*": 1, "b*": 2, "C*": 3}, "sunlight_absorbed_by_an_opaque_piece_percent": 27, "daylight_through_a_10_nm_film_percent": 24, "width_of_hyperbolic_range_eV": 0.0, "absorption_of_a_small_sphere_in_water_um2_per_um3": {"400 to 700 nm": 17, "700 to 1350 nm": 3.5}, "mean_interband_ε2_from_800_to_2500_nm": 36}, "ground_state": {"method": "r²SCAN", "program": "dft", "energy_above_hull_meV_per_atom": 2, "magnetic_order": "none"}, "notes_on_the_results": {"notes": ["The free electrons' plasma energy is 5.90 eV (6.0 across c and 5.7 along c). The mean ε₁ first rises through zero at 7.54 eV, but with an ε₂ of 2.1 that is too damped to count as a plasmon. With such a loss a zero counts only if its width is under a fifth of its energy, and this one's width is 4.30 eV. The mean ε has no plasmon up to 24 eV.", "The mean ε₂ of the transitions between bands is already over 1 at 0.3 eV, the lowest energy that is looked at, so no onset is given.", "The absorption of a small sphere of it in water has no strong, clear peak between 0.5 and 5 eV, but rises to 93 μm² per μm³ by 5 eV. The sphere's plasmon needs ε₁ near −3.5 and a small ε₂."]}, "run_times": {"this_property": ["r²SCAN single point with independent-particle optics (16 atoms, 256 k-points, 128-point k-mesh for the optics, 281 bands, k·p interpolation between the k-points): 9.3 min on 4 vCPUs (Intel Xeon)."]}}